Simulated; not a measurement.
{"material": "amorphous Hf₆₃Ta₁₉Y₁₂Si₆ oxide", "nominal_atomic_percent": {"Hf": 20.76, "O": 67.05, "Si": 1.98, "Ta": 6.26, "Y": 3.95}, "how_its_cells_were_made": "The learned potential PET-MAD-S 1.6 cooled 6 melts of about 99 atoms (starting temperature 4200 to 4500 K) at 93 to 99 K/ps, with its pressure corrected to DFT's, to 45% of their starting temperature, and then to 300 K in a few ps. VASP, in r²SCAN+rVV10 without spin, then relaxed each glass's atoms and volume at 0 K. Springs kept the hot anions from pairing. So fast a quench leaves more disorder than a real glass has, and the composition may really crystallise or unmix.", "cell": "Number 4 of 6. One cell's values scatter about the glass's.", "atoms_in_the_cell": {"Hf": 20, "O": 65, "Si": 2, "Ta": 6, "Y": 4}, "structure": {"method": "A learned potential's quench, last relaxed in r²SCAN+rVV10 by our DFT code.", "cubic_cell_side_angstrom": 10.72, "positions_angstrom": {"Hf": [[9.72, 6.49, 10.52], [0.73, 4.36, 9.25], [8.92, 4.33, 3.12], [4.92, 6.99, 6.67], [7.32, 9.72, 5.86], [0.58, 0.22, 3.21], [10.68, 9.01, 5.63], [6.54, 5.38, 1.39], [2.23, 10.45, 8.57], [6.28, 4.34, 5.04], [4.83, 1.8, 7.2], [3.53, 2.53, 3.51], [1.76, 7.34, 7.81], [3.29, 6.36, 3.75], [6.94, 0.68, 9.2], [5.49, 8.26, 2.11], [9.2, 7.73, 3.06], [2.93, 4.32, 6.48], [8.71, 2.72, 0.2], [1.33, 3.72, 1.53]], "O": [[7.82, 0.86, 0.48], [4.27, 2.01, 1.43], [7.2, 5.32, 3.53], [7.77, 2.55, 9.16], [10.37, 3.56, 4.63], [6.18, 4.33, 10.5], [6.53, 5.83, 6.48], [1.4, 10.39, 4.98], [1.83, 5.23, 4.96], [10.08, 3.41, 1.79], [3.79, 5.56, 10.41], [9.44, 10.36, 6.47], [2.04, 7.41, 10.15], [2.85, 4.32, 2.7], [3.58, 3.24, 8.06], [6.53, 0.47, 7.2], [3.01, 7.61, 5.77], [8.74, 8.46, 4.94], [9.41, 2.12, 6.74], [3.51, 0.25, 7.12], [9.01, 0.22, 8.83], [4.14, 8.27, 3.57], [8.6, 5.86, 1.47], [2.03, 7.0, 2.36], [9.55, 4.23, 9.67], [5.48, 10.3, 1.66], [6.8, 0.11, 4.35], [5.52, 7.13, 8.61], [3.29, 5.96, 7.71], [0.61, 5.29, 0.43], [5.55, 8.74, 5.94], [1.06, 9.17, 7.45], [7.99, 2.99, 4.53], [3.35, 8.55, 8.51], [0.76, 9.71, 10.27], [9.12, 4.92, 6.63], [3.5, 2.61, 5.53], [7.72, 8.54, 7.61], [5.96, 7.21, 0.34], [3.76, 0.51, 3.44], [2.01, 9.97, 1.93], [8.86, 8.59, 10.26], [10.33, 1.54, 10.66], [3.13, 0.34, 10.31], [9.85, 10.36, 1.85], [5.44, 3.03, 3.66], [3.77, 8.58, 0.78], [9.78, 1.09, 4.2], [0.31, 7.09, 6.24], [4.95, 6.16, 2.46], [0.11, 8.84, 3.6], [1.0, 4.31, 7.19], [0.27, 6.31, 8.82], [9.9, 5.98, 3.94], [7.38, 8.21, 2.55], [6.22, 9.6, 9.78], [1.96, 3.23, 10.45], [7.54, 3.35, 1.81], [10.48, 7.74, 1.27], [4.42, 5.31, 5.25], [8.01, 6.28, 9.45], [6.19, 3.23, 6.72], [0.7, 0.98, 8.03], [5.22, 1.66, 9.16], [1.62, 1.92, 2.6]], "Si": [[9.38, 2.33, 5.13], [9.89, 0.77, 7.56]], "Ta": [[1.6, 8.24, 1.06], [9.81, 10.45, 0.0], [7.23, 8.09, 9.28], [10.65, 5.28, 5.69], [3.7, 0.16, 1.37], [4.12, 7.29, 10.0]], "Y": [[3.57, 9.72, 5.16], [4.23, 3.33, 10.2], [7.56, 4.5, 8.18], [6.62, 1.34, 2.65]]}}, "density": {"method": "The volume that VASP's r²SCAN+rVV10 gave after the learned potential's quench.", "known_error": "It was 4% from the measured density (root mean square) in 45 oxide glasses and dense films.", "g_per_cm3": 8.23}, "thermal_conductivity": {"method": "Calculated by the harmonic theory of Allen and Feldman, in r²SCAN+rVV10 without spin, by our plane-wave PAW DFT code. That relaxed the cell's atoms again at its volume, to 0.003 eV/Å, and found its force constants by perturbation theory, at 500 eV and Γ. They were interpolated to 4×4×4 wavevectors, with the long-ranged forces of the Born charges. A mode's diffusivity sums its couplings to the others by the heat flux, and we gave that sum's delta function a Gaussian's standard deviation of 1.1 meV, which is four spacings of the lower half of the modes. The modes have Bose–Einstein statistics, and the structure is frozen at every temperature. Anharmonicity, the long free paths of sound waves, any electrons' heat and a film's interfaces are left out.", "known_error": "It usually reads low, and it failed its check on films. For about 55 bulk oxide glasses at room temperature, it gave a median 0.8 of the measured value, and 0.65 to 1.1 for eight in ten. About a quarter of those were measured as diffusivities, which we multiplied by our own heat capacities. For 19 oxide and nitride films the median was 0.8 too, but that range was 0.5 to 1.6, and it predicted the changes between one laboratory's films no better than assuming none. In–Zn and In–Ga–Zn oxides read 0.45 to 0.75, and no oxide of Hf or Zr could be checked. Other temperatures are nearly unchecked, and the cold values can be much lower still, as Si₃N₄'s was at 100 K.", "at_300_k_w_per_m_k": 0.794, "along_x_y_and_z_at_300_k_w_per_m_k": [0.778, 0.783, 0.821], "by_temperature_w_per_m_k": {"100 K": 0.399, "150 K": 0.545, "200 K": 0.655, "250 K": 0.736, "300 K": 0.794, "400 K": 0.868, "500 K": 0.91, "600 K": 0.935}}, "dielectric_response": {"method": "Perturbation theory in r²SCAN+rVV10 by our DFT code, on a shifted 2×2×2 mesh, with the ions' part from the harmonic modes at Γ. One soft mode can dominate that part in a cell.", "known_error": "These weren't themselves checked against measurements. In 356 oxide cells both constants were a median 2% above those of a method in VASP, whose static constant erred by about 25% against measured oxides. That one was 1.6 to 1.8 times too high for five of nine films with much La or Zr, and only 0.4 to 0.6 of the four highest measured constants, those of Nb₂O₅, SrTa₂O₆, LaLuO₃ and a bismuth borate.", "electronic_dielectric_constant": 4.18, "static_dielectric_constant": 19.5, "mean_born_charges_e": {"Hf": 4.97, "O": -2.43, "Si": 3.62, "Ta": 5.72, "Y": 4.17}}, "run_times": ["r²SCAN+rVV10 relaxation, perturbation theory with a field and Allen–Feldman sums in our DFT code (97 atoms): 802 s on 16 vCPUs (AMD EPYC)."]}